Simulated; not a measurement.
{"formula": "K3Ca2SnCl9", "space_group": "P-3m1", "property": "relaxed structure and formation energy", "method": {"name": "r²SCAN+rVV10", "program": "dft"}, "notes": ["The values with spin–orbit coupling rest on a further run, with no atom moved. All the others leave it out.", "The hull is built from a list of measured and predicted phases of these elements, in the same method. Most of those were relaxed by a learned potential and then loosely by DFT, which in a few left the potential's cell as it was.", "A label such as K1 counts that element's sites, in the structure's order.", "The formation energy is relative to bcc K, fcc Ca, grey Sn and Cl₂ molecules.", "Our list of phases has no other structure of this formula, so none was compared.", "The gap of a halide in r²SCAN+rVV10 is typically 25 to 35% too narrow, by our tests."], "caution": "Some of these results are doubtful; see the notes after them.", "structure": {"cell": {"a": 7.527, "c": 9.617}, "sites": [["K", "1a", 0, 0, 0], ["K", "2d", "1/3", "2/3", 0.271], ["Ca", "2d", "1/3", "2/3", 0.8341], ["Sn", "1b", 0, 0, 0.5], ["Cl", "3e", 0.5, 0, 0], ["Cl", "6i", 0.1624, 0.8376, 0.6868]], "relaxed_in": "r²SCAN+rVV10", "before_relaxation": {"source": "a calculated one from the Alexandria database", "space_group": "P-3m1", "cell": {"a": 7.73, "c": 9.495}, "sites": [["K", "1a", 0, 0, 0], ["K", "2d", "1/3", "2/3", 0.3316], ["Ca", "2d", "1/3", "2/3", 0.8393], ["Sn", "1b", 0, 0, 0.5], ["Cl", "3e", 0.5, 0, 0], ["Cl", "6i", 0.1697, 0.8303, 0.6723]]}}, "values": {"formation_energy_eV_per_atom": -2.22, "energy_above_hull_meV_per_atom": 92, "cohesive_energy_eV_per_atom": 3.72, "band_gap_eV": 4.09, "gap_is_direct": false, "least_direct_gap_eV": 4.19, "density_g_per_cm3": 2.24, "volume_Å3_per_atom": 31.46, "magnetic_order": "none", "formation_energy_with_spin_orbit_eV_per_atom": -2.218, "band_gap_with_spin_orbit_eV": 4.08, "least_direct_gap_with_spin_orbit_eV": 4.09, "dimensions_of_bonding": 3, "is_polar": false, "nearest_neighbours_Å": {"Ca–Cl": 2.64, "Sn–Cl": 2.78, "K–Cl": 3.39}, "neighbours": {"K1": "12 Cl (6 at 3.68 and 6 at 3.76 Å) [KCl₁₂ cuboctahedron]", "K2": "9 Cl (3 at 3.39 and 6 at 3.79 Å)", "Ca": "6 Cl (3 at 2.64 and 3 at 2.70 Å) [CaCl₆ octahedron]", "Sn": "6 Cl at 2.78 Å [SnCl₆ octahedron, angles 83 to 97°]", "Cl1": "2 Ca at 2.70 Å (180° apart) and 4 K (2 at 3.39 and 2 at 3.76 Å)", "Cl2": "1 Ca at 2.64 Å, 1 Sn at 2.78 Å and 3 K (1 at 3.68 and 2 at 3.79 Å)"}, "lowest_mixture_of_other_formulas": [{"formula": "KCaCl3", "space_group": "Cmcm", "share_of_atoms": 0.667, "formation_energy_eV_per_atom": -2.634, "structure_is_by_analogy": true}, {"formula": "KSn2Cl5", "space_group": "I4/mcm", "share_of_atoms": 0.178, "formation_energy_eV_per_atom": -1.514, "structure_is_from": "the Materials Project"}, {"formula": "K2SnCl4", "space_group": "Cc", "share_of_atoms": 0.156, "formation_energy_eV_per_atom": -1.847, "structure_is_by_analogy": true}], "energy_above_that_mixture_meV_per_atom": 92}, "notes_on_the_results": {"notes": ["DFT reaches this structure both by itself and after a learned potential has taken the relaxation's first steps. No distortion of lower symmetry was looked for, except any that an order of spins or orbitals brings, so the crystal may be unstable against one.", "The crystal's relaxation moved far from the starting structure.", "Through its 6 Cl, Ca shares corners with 3 Ca (Ca–Cl–Ca 180°) and 3 Sn. Through its 6 Cl, Sn shares corners with 6 Ca. That count leaves out K.", "No moments survive from a start with parallel spins.", "The band gap is indirect, from M to Γ. The least direct gap lies at a point near k = (0.44, 0, 0.06). Here k is in the reciprocal axes of the conventional cell."], "on_the_method": {"known_error": "On compounds with a large volume per atom in our tests, it missed measured formation enthalpies by 0.06 eV per atom and volumes by 1.7% on average. Its competing phases and elements may have used any of our builds. Put on one zero, their energies agreed within 0.13 meV per atom in nine of ten, but about one magnetic run in fifty ended in another state."}}, "run_times": {"relaxation_and_ground_state": ["The learned potential PET-MAD, first guess at the structure, which DFT may not use (15 atoms): 17 s on 4 vCPUs (AMD EPYC).", "r²SCAN+rVV10 single point, 3 runs (15 atoms, 18 k-points): from 13 s to 26 s (spin-polarised) on 4 vCPUs (Intel Xeon), summing to 62 s.", "r²SCAN+rVV10 relaxation, 2 runs (15 atoms, 18 k-points): 15 s (5 steps) and 35 s (8 steps) on 4 vCPUs (Intel Xeon).", "r²SCAN+rVV10 relaxation (15 atoms, 100 k-points, 2 steps): 26 s on 16 vCPUs (Intel Xeon).", "r²SCAN+rVV10 single point with band energies (15 atoms, 18 k-points, bands at 24 k-points): 10 s on 16 vCPUs (Intel Xeon).", "r²SCAN+rVV10 single point with band energies (15 atoms, 18 k-points, bands at 15 k-points): 22 s on 4 vCPUs (Intel Xeon).", "r²SCAN+rVV10+SOC single point with band energies (15 atoms, 18 k-points, bands at 9 k-points): 14 s on 16 vCPUs (Intel Xeon).", "Together these used 23 vCPU-minutes."]}}